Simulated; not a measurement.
{"formula": "V5Ge3", "space_group": "I4/mcm", "property": "orbital make-up of the electronic states", "method": {"name": "r²SCAN, with Löwdin's projections of the states", "program": "our DFT code", "known_error": "In our tests on 61 crystals, our DFT code and VASP agreed within 0.05 eV on a centre and 1 point on a share nine times in ten, but another choice of orbitals often changes a share by 10 to 60% of itself, and typically moves a centre by 0.1 eV, or by 0.3 for an early metal's d and 0.7 for a metal's p."}, "notes": ["Our DFT code projects the states on free atoms' orbitals, made orthogonal by Löwdin's method, and our own script averages over energy, so counts and shares are approximate.", "A shell's centre is the mean energy of the middle 80% of its filled states, over all its element's atoms, and its marks are the means around their 10% and 90% points. Its count includes its share of the bonds, so a formally empty shell has one too.", "Energies are from the Fermi level, and states are counted down to −17 eV. A shell may have gaps between its marks, so its centre is a mean and needn't be a level. Weight in a distant band can pull a mark far out, and the centre too.", "Densities of states are of both spins, and are converged to about 5%, except beside narrow peaks and in dips. Those at the Fermi level are averaged over about 0.1 eV, so beside a steep edge they take in its tail.", "The rest of the states lies in shells that aren't named, such as most elements' outer s, or in no orbital, as between the atoms. Most metals' empty p shells aren't projected on, so their neighbours' counts and shares take in part of that weight.", "The remaining notes are on the crystal's structure and ground state.", "r²SCAN can give a metal moments that are too large, or that the real one lacks, and can choose the wrong order."], "caution": "The crystal's structure or ground state is in some doubt; see the notes after the results.", "values": {"filled_shells": {"V 3d": {"electrons_per_atom": 4.0, "centre_eV": -1.81, "lower_mark_eV": -4.4, "upper_mark_eV": -0.4}, "Ge 4s": {"electrons_per_atom": 1.3, "centre_eV": -9.64, "lower_mark_eV": -11.8, "upper_mark_eV": -5.7}, "Ge 4p": {"electrons_per_atom": 3.1, "centre_eV": -3.83, "lower_mark_eV": -6.8, "upper_mark_eV": -2.0}}, "states_at_the_fermi_level_per_eV_per_atom": 0.34, "mean_states_per_eV_per_atom_in_ranges_from_the_fermi_level": {"−1.5 to 0 eV": 0.93, "−0.3 to 0 eV": 0.66, "0 to 0.3 eV": 0.57, "0 to 1.5 eV": 0.9}, "shares_at_the_fermi_level_percent": {"V 3d": 90, "Ge 4p": 5, "the rest": 4}, "states_at_the_fermi_level_per_eV_per_atom_of_its_element": {"V 3d": 0.49, "Ge 4s": 0.004, "Ge 4p": 0.044}}, "structure": {"cell": {"a": 9.584, "c": 4.823}, "sites": [["V", "4b", 0, 0.5, 0.25], ["V", "16k", 0.0762, 0.228, 0], ["Ge", "4a", 0, 0, 0.25], ["Ge", "8h", 0.165, 0.665, 0]], "relaxed_in": "r²SCAN", "starting_structure": "a calculated one from the Materials Project"}, "ground_state": {"method": "r²SCAN", "program": "our DFT code", "energy_above_hull_meV_per_atom": 0, "magnetic_order": "antiferromagnetic"}, "notes_on_the_results": {"notes": ["Within 1.5 eV of the Fermi level the density of states, per eV and atom and averaged over about 0.1 eV, is highest (1.51) at −1.40 eV. It stays above half of that from −1.63 to −0.78 eV. Within 1.5 eV of the Fermi level it is lowest (0.34) at the Fermi level.", "The remaining notes are on the crystal's structure and ground state.", "Learned potentials relaxed some other structures of this formula and put them higher, and DFT didn't calculate them, so one may still be lower."]}, "run_times": {"this_property": ["Our DFT code, r²SCAN single point with density of states (16 atoms, 8×8×8 k-mesh, 15×15×15 k-mesh for the density of states, spin-polarised): 7.2 min on 16 vCPUs (Intel Xeon)."]}}